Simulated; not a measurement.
{"formula": "HoO(NO3)", "space_group": "Pcca", "property": "relaxed structure and formation energy", "method": {"name": "r²SCAN+rVV10", "program": "our DFT code", "known_error": "On layered crystals in our tests, it missed measured formation enthalpies by 0.08 eV per atom and volumes by 1.9% on average. Its competing phases and elements may have used any of our builds. Put on one zero, their energies agreed within 0.13 meV per atom in nine of ten, but about one magnetic run in fifty ended in another state."}, "notes": ["A learned potential took the relaxation's first steps, and DFT finished it. No distortion of lower symmetry was looked for, except any that an order of spins or orbitals brings, so the crystal may be unstable against one.", "The hull is built from a list of measured and predicted phases of these elements, in the same method. Most of those were relaxed by a learned potential and then loosely by DFT, which in a few left the potential's cell as it was.", "A label such as O1 counts that element's sites, in the structure's order.", "The formation energy is relative to hcp Ho (taken without spin, though weak 5d moments would lower that metal by about 20 meV per atom in r²SCAN with 4f frozen), N₂ molecules and O₂ molecules.", "Ho is calculated as trivalent, with its 4f electrons held in the core, so their moment and levels are left out. Its PAW file is pslibrary's, regenerated with an added f projector that was set by agreement with VASP.", "Holding 4f in the core leaves false steps in formation energy from one lanthanide to the next. In our tests against measurement, and relative to La₂O₃, the sesquioxides in plain r²SCAN are bound too weakly by 0.4 eV for each Pr, 0.25 for Nd and 0.1 for Sm, and too strongly by up to 0.1 for Tb to Er and 0.2 for Tm. Gd's and Lu's, with 4f in the valence, are 0.15 and 0.2 too weak on that scale. The steps are smaller in alloys. The energy above the hull mostly cancels these steps. A frozen 4f shell overstates the lanthanides' contraction. In our r²SCAN tests against measured cells, insulators' volumes were typically 2% too large with Pr or Nd and 1 to 2% too small with Dy to Tm, against 0.5% too large with Y, La or Lu.", "The gap in r²SCAN+rVV10 is usually too narrow, but the 4f levels that are left out, above all Pr's and Tb's, can really lie inside a wide gap, and make the real one narrower still."], "caution": "Some of these results are doubtful; see the notes after them.", "values": {"formation_energy_eV_per_atom": -1.928, "energy_above_hull_meV_per_atom": 0, "band_gap_eV": 3.25, "gap_is_direct": false, "least_direct_gap_eV": 3.3, "density_g_per_cm3": 6.03, "volume_Å3_per_atom": 11.16, "magnetic_order_without_4f_moments": "none", "dimensions_of_bonding": 2, "is_polar": false, "nearest_neighbours_Å": {"N–O": 1.19, "Ho–O": 2.18}, "neighbours": {"Ho": "8 O (4 at 2.18 to 2.25 and 4 at 2.53 to 2.54 Å)", "N": "3 O (1 at 1.19 and 2 at 1.29 Å)", "O1": "1 N at 1.19 Å", "O2": "4 Ho (2 at 2.18 and 2 at 2.25 Å)", "O3": "1 N at 1.29 Å and 2 Ho at 2.53 and 2.54 Å"}, "shortest_distances_of_other_pairs_Å": {"Ho–Ho": 3.51}, "lowest_mixture_of_other_formulas": [{"formula": "Ho(NO3)3", "space_group": "P2_1/c", "share_of_atoms": 0.722, "formation_energy_eV_per_atom": -1.096, "structure_is_from": "the Materials Project"}, {"formula": "Ho2O3", "space_group": "Ia-3", "share_of_atoms": 0.278, "formation_energy_eV_per_atom": -4.002, "structure_is_from": "the Materials Project"}], "energy_above_that_mixture_meV_per_atom": -24}, "structure": {"cell": {"a": 5.399, "b": 9.18, "c": 5.402}, "sites": [["Ho", "4c", 0, 0.1222, 0.25], ["N", "4c", 0, 0.6449, 0.25], ["O", "4c", 0, 0.5151, 0.25], ["O", "4d", 0.25, 0, 0.0099], ["O", "8f", 0.1418, 0.2807, 0.8936]], "relaxed_in": "r²SCAN+rVV10", "before_relaxation": {"source": "a guess, made by putting other elements into another crystal's structure, and relaxing or resizing it with learned potentials", "space_group": "Pcca", "cell": {"a": 5.403, "b": 11.013, "c": 5.441}, "sites": [["Ho", "4c", 0, 0.1029, 0.25], ["N", "4c", 0, 0.6958, 0.25], ["O", "4c", 0, 0.5864, 0.25], ["O", "4d", 0.25, 0, 0.0092], ["O", "8f", 0.1427, 0.2405, 0.8921]]}}, "notes_on_the_results": {"notes": ["The crystal's relaxation moved far from the starting structure.", "Through its 8 O, Ho shares edges with 8 Ho, and corners with 4 N. Through its 3 O, N shares corners with 4 Ho.", "The strongest bonds, judged by their lengths, form layers, and the shortest contact between those is O–O at 2.71 Å.", "No moments survive from a start with parallel spins.", "The band gap is indirect, from the zone-boundary point k = (0.5, 0, 0) to a point near k = (0.22, 0, 0). The least direct gap lies at a point near k = (0.34, 0.04, 0). Here k is in the reciprocal axes of the conventional cell."]}, "run_times": {"relaxation_and_ground_state": ["The learned potential PET-OMat, first guess at the structure, which DFT may not use (24 atoms): 9 s on 4 vCPUs (Intel Xeon).", "Our DFT code, r²SCAN+rVV10 single point (24 atoms, 36 k-points, spin-polarised): 14 s on 16 vCPUs (Intel Xeon).", "Our DFT code, r²SCAN+rVV10 relaxation, 3 runs (24 atoms): from 8 s (36 k-points, 2 steps) to 43 s (36 k-points, 13 steps) on 16 vCPUs (Intel Xeon), summing to 64 s.", "Our DFT code, r²SCAN+rVV10 single point with band energies, 3 runs (24 atoms, 36 k-points): from 5 s (bands at 38 k-points) to 23 s (bands at 72 k-points) on 16 vCPUs, summing to 33 s.", "Together these used 30 vCPU-minutes."]}}